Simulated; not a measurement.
{"formula": "Ba5Ga6O14", "space_group": "Cmc2_1", "property": "relaxed structure and formation energy", "method": {"name": "r²SCAN", "program": "dft", "known_error": "On oxides and halides in our tests, it missed measured formation enthalpies by 0.07 eV per atom and volumes by 1% on average. Its competing phases and elements may have used one too. Put on one zero, their energies agreed within 0.13 meV per atom in nine of ten, but about one magnetic run in fifty ended in another state."}, "notes": ["The hull is built from a list of measured and predicted phases of these elements, in the same method. Most of those were relaxed by a learned potential and then loosely by DFT, which in a few left the potential's cell as it was.", "A label such as Ba1 counts that element's sites, in the structure's order.", "The formation energy is relative to bcc Ba, α-Ga and O₂ molecules.", "Our list of phases has no other structure of this formula, so none was compared.", "The relaxed crystal is itself among the listed phases, one from the Materials Project.", "The gap in r²SCAN is typically 20 to 30% too narrow, by our tests."], "values": {"formation_energy_eV_per_atom": -2.5, "energy_above_hull_meV_per_atom": 42, "cohesive_energy_eV_per_atom": 5.18, "band_gap_eV": 3.52, "gap_is_direct": false, "least_direct_gap_eV": 3.59, "density_g_per_cm3": 5.45, "volume_Å3_per_atom": 16.21, "magnetic_order": "none", "dimensions_of_bonding": 3, "is_polar": true, "nearest_neighbours_Å": {"Ga–O": 1.79, "Ba–O": 2.53}, "neighbours": {"Ba1": "8 O at 2.56 to 3.13 Å", "Ba2": "8 O (6 at 2.57 to 2.81 and 2 at 3.49 to 3.58 Å), 2 Ba at 3.46 and 3.48 Å and 1 Ga at 3.48 Å [3 more O at 4.22 to 4.28 Å]", "Ba3": "7 O (6 at 2.53 to 2.92 and 1 at 3.35 Å) [1 more O at 3.76 Å]", "Ga1, Ga2, Ga3 and Ga4": "4 O at 1.79 to 1.92 Å [GaO₄, with angles of 98 to 122°]", "O1": "2 Ga at 1.84 Å (127° apart) and 1 Ba at 2.77 Å", "O2 and O7": "1 Ga at 1.79 to 1.81 Å and 3 Ba at 2.53 to 2.73 Å", "O3": "2 Ga at 1.87 and 1.90 Å (149° apart) and 2 Ba at 2.59 Å", "O4": "1 Ga at 1.82 Å and 4 Ba (2 at 2.74 and 2 at 2.81 Å)", "O5 and O9": "2 Ga at 1.86 to 1.89 Å (122° apart) and 2 Ba at 2.59 to 2.74 Å", "O6": "2 Ga at 1.87 and 1.89 Å (115° apart) and 3 Ba (1 at 2.89, 1 at 2.92 and 1 at 3.49 Å)", "O8": "2 Ga at 1.85 and 1.92 Å (116° apart) and 3 Ba (1 at 2.81, 1 at 3.13 and 1 at 3.35 Å)"}, "shortest_distances_of_other_pairs_Å": {"Ga–Ga": 3.17, "Ba–Ga": 3.47}, "lowest_mixture_of_other_formulas": [{"formula": "Ba3Ga4O9", "space_group": "P-1", "share_of_atoms": 0.896, "formation_energy_eV_per_atom": -2.528, "structure_is_from": "the Materials Project"}, {"formula": "Ba4Ga2O7", "space_group": "P2_1/c", "share_of_atoms": 0.104, "formation_energy_eV_per_atom": -2.658, "structure_is_from": "the Materials Project"}], "energy_above_that_mixture_meV_per_atom": 42}, "structure": {"cell": {"a": 12.083, "b": 11.72, "c": 11.445}, "sites": [["Ba", "4a", 0, 0.0113, 0], ["Ba", "8b", 0.1433, 0.3345, 0.0407], ["Ba", "8b", 0.1539, 0.3652, 0.4706], ["Ga", "4a", 0, 0.1987, 0.2796], ["Ga", "4a", 0, 0.4922, 0.7584], ["Ga", "8b", 0.1364, 0.1545, 0.7362], ["Ga", "8b", 0.2413, 0.0959, 0.2573], ["O", "4a", 0, 0.1615, 0.6653], ["O", "4a", 0, 0.1936, 0.1234], ["O", "4a", 0, 0.355, 0.3132], ["O", "4a", 0, 0.494, 0.5995], ["O", "8b", 0.128, 0.4428, 0.8367], ["O", "8b", 0.127, 0.1434, 0.3569], ["O", "8b", 0.1504, 0.151, 0.8935], ["O", "8b", 0.2056, 0.0261, 0.6616], ["O", "8b", 0.2183, 0.2764, 0.6709]], "relaxed_in": "r²SCAN", "before_relaxation": {"source": "a calculated one from the Materials Project", "space_group": "Cmc2_1", "cell": {"a": 12.266, "b": 11.908, "c": 11.54}, "sites": [["Ba", "4a", 0, 0.0124, 0], ["Ba", "8b", 0.1438, 0.3311, 0.0416], ["Ba", "8b", 0.1538, 0.3701, 0.4746], ["Ga", "4a", 0, 0.1994, 0.2829], ["Ga", "4a", 0, 0.4941, 0.7604], ["Ga", "8b", 0.1374, 0.149, 0.7383], ["Ga", "8b", 0.243, 0.0985, 0.259], ["O", "4a", 0, 0.1487, 0.6695], ["O", "4a", 0, 0.1942, 0.1263], ["O", "4a", 0, 0.3548, 0.3202], ["O", "4a", 0, 0.4995, 0.6011], ["O", "8b", 0.1269, 0.4415, 0.8392], ["O", "8b", 0.1281, 0.1444, 0.3595], ["O", "8b", 0.152, 0.147, 0.8959], ["O", "8b", 0.21, 0.0233, 0.6612], ["O", "8b", 0.2147, 0.274, 0.6722]]}}, "notes_on_the_results": {"notes": ["DFT reaches this structure both by itself and after a learned potential has taken the relaxation's first steps. No distortion of lower symmetry was looked for, except any that an order of spins or orbitals brings, so the crystal may be unstable against one.", "Through its 8 O, Ba1 shares edges with 6 Ba and 3 Ga, and corners with 2 Ba and 7 Ga. Through its 8 O, Ba2 shares faces with 3 Ba, edges with 2 Ba and 4 Ga, and corners with 3 Ba and 5 Ga. Through its 7 O, Ba3 shares faces with 2 Ba, edges with 2 Ba and 3 Ga, and corners with 4 Ba and 6 Ga. Through its 4 O, each Ga shares edges with 2 to 5 Ba, and corners with 3 to 6 Ba and 3 to 4 Ga (Ga–O–Ga 115 to 149°).", "No moments survive from a start with parallel spins.", "The band gap is indirect, from the zone-boundary point k = (1, 0, 0) to Γ. The least direct gap lies at Γ. Here k is in the reciprocal axes of the conventional cell."]}, "run_times": {"relaxation_and_ground_state": ["The learned potential PET-MAD, first guess at the structure, which DFT may not use (50 atoms): 20 s on 4 vCPUs (AMD EPYC).", "r²SCAN single point, 3 runs (50 atoms): from 84 s (16 k-points, spin-polarised) to 3.2 min (60 k-points) on 4 vCPUs, summing to 6.2 min.", "r²SCAN relaxation (50 atoms, 16 k-points, 6 steps): 4 s on one H100 GPU.", "r²SCAN relaxation (50 atoms, 8 k-points, 5 steps): 28 s on 16 vCPUs (Intel Xeon).", "r²SCAN single point with band energies, 3 runs (50 atoms, 16 k-points): from 88 s (bands at 15 k-points) to 3.8 min (bands at 41 k-points) on 4 vCPUs (Intel Xeon), summing to 7.1 min.", "Together these used 62 vCPU-minutes and 4 s of an H100."]}}